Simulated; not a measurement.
{"formula": "Ca2CrTiO6", "space_group": "P2_1/c", "property": "band gap", "method": {"name": "HSE06, without phonons or spin–orbit coupling", "program": "dft", "known_error": "In our tests on 44 magnetic insulators of 3d metals, HSE06 missed the measured gap, mostly an edge of absorption, by 0.7 eV on average, and was usually too wide."}, "notes": ["The least direct gap is taken within one spin.", "Coordinates of k are in the reciprocal axes of the conventional cell.", "The remaining notes are on the crystal's structure and ground state.", "r²SCAN+U can choose the wrong magnetic order, or give one to a crystal that really has none."], "values": {"band_gap_eV": 2.1, "gap_type": "indirect", "valence_top_at": "zone-boundary point k = (0.5, 0.5, −0.5)", "conduction_bottom_at": "Γ", "least_direct_gap_eV": 2.37, "least_direct_gap_at": "zone-boundary point k = (0.5, 0.5, −0.5)", "sizes_of_the_largest_moments_within_atomic_spheres_μB": {"Cr": 1.67}}, "structure": {"cell": {"a": 5.324, "b": 5.418, "c": 9.209, "beta": 125.38}, "sites": [["Ca", "4e", 0.2577, 0.0403, 0.7494], ["Cr", "2a", 0, 0, 0], ["Ti", "2d", 0.5, 0, 0.5], ["O", "4e", 0.1729, 0.0159, 0.2452], ["O", "4e", 0.2527, 0.7109, 0.0392], ["O", "4e", 0.3202, 0.2075, 0.0372]], "relaxed_in": "r²SCAN+U (U = 1 eV on Cr and 1.4 eV on Ti)", "starting_structure": "a calculated one from the Alexandria database"}, "ground_state": {"method": "r²SCAN+U", "program": "dft", "energy_above_hull_meV_per_atom": 23, "band_gap_eV": 0.66, "magnetic_order": "ferromagnetic"}, "notes_on_the_results": {"notes": ["Both edges belong to the majority spin."]}, "run_times": {"this_property": ["HSE06 single point with band energies (20 atoms, 36 k-points, bands at 9 k-points, spin-polarised): 91 s on 16 vCPUs (AMD EPYC)."]}}